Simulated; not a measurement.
{"formula": "Mn3B7O13Cl", "space_group": "F-43c", "property": "refractive index and optical absorption", "method": {"name": "r²SCAN+U by independent particles, moved to HSE06's gap, without excitons, local fields, phonons or spin–orbit coupling", "program": "dft", "known_error": "We have no test on magnets, and in our tests on 54 other crystals with direct gaps over 1.2 eV, it missed the refractive index measured below the gap by 3% on average."}, "notes": ["In a magnet one shift for all transitions is crude, and those within an ion's own shell, which colour many such crystals, are missing.", "The onsets share the error of HSE06's gap. We have no test on such salts of divalent manganese, and in our tests on ten ionic halides without moments, to which it gave 4 to 6 eV, HSE06 was 1.1 to 2.6 eV narrower than the measured band gap.", "The remaining notes are on the crystal's structure and ground state.", "In our tests on oxides of divalent Mn or Ni, the gap in r²SCAN with a U was mostly too narrow, by up to 1.8 eV.", "r²SCAN+U can choose the wrong magnetic order, or give one to a crystal that really has none."], "caution": "The crystal's structure or ground state is in some doubt; see the notes after the results.", "structure": {"cell": {"a": 12.251}, "sites": [["Mn", "24c", 0, 0.25, 0.25], ["B", "24d", 0.25, 0, 0], ["B", "32e", 0.0797, 0.0797, 0.0797], ["O", "8a", 0, 0, 0], ["O", "96h", 0.0218, 0.0945, 0.18], ["Cl", "8b", 0.25, 0.25, 0.25]], "relaxed_in": "r²SCAN+U (U = 1.7 eV on Mn)", "starting_structure": "a calculated one from the Materials Cloud three-dimensional crystals database, as copied in the data set Massive Atomic Diversity"}, "values": {"refractive_index_at_long_wavelengths": 1.73, "electronic_permittivity": 2.98, "refractive_index_at_589_nm": 1.74, "abbe_number": 66, "onset_of_direct_absorption_at_1_per_μm_eV": 5.87, "onset_above_band_gap_eV": 0.5, "onset_of_direct_absorption_at_10_per_μm_eV": 6.94, "direct_absorption_at_589_nm_per_μm": 0, "efficiency_of_an_ideal_solar_cell_0.5_μm_thick_by_direct_absorption_percent": 0.0}, "measured": ["Measured on Mn3B7O13Cl (chambersite, orthorhombic, Pca21): refractive index 1.737 (at 589 nm).", "Measured on Mn3B7O13Cl (chambersite, Pca21): refractive index 1.73 (at 589 nm, birefringent, single value)."], "ground_state": {"method": "r²SCAN+U", "program": "dft", "energy_above_hull_meV_per_atom": 14, "magnetic_order": "antiferromagnetic"}, "notes_on_the_results": {"notes": ["Every transition is moved up by 1.03 eV, which makes the least direct gap 5.43 eV, as in HSE06. The band gap in HSE06 is 5.37 eV, and without phonons nothing is absorbed between the two.", "The transition across r²SCAN+U's least direct gap, at Γ, is weak: its Kane energy 2|p|²/m is 0.02 eV, as a mean over polarisations. That is summed over the 3 transitions within about 0.03 eV of the lowest. The first transition at that point whose mean Kane energy is 1 eV or more lies 1.86 eV higher.", "Direct absorption that is under 1 per μm, but can still matter in a thick piece, begins at the least direct gap of 5.43 eV.", "The polarisations' onsets lie close together: their spread, from where one reaches 1 per μm to where all do, is 0.02 eV.", "Up to 12 eV, the mean ε₂, smoothed by 0.1 eV, has peaks of 0.17 at 6.0 eV, 1.9 at 7.2 eV and 3.6 at 10.4 eV.", "The remaining notes are on the crystal's structure and ground state.", "The crystal lies 14 meV per atom above another structure of this formula, one from the Materials Project in space group Pca2_1.", "In rougher runs, whose k-points may differ, another magnetic order lies only 1.6 meV per Mn above the one that is given, and has a gap in r²SCAN+U that is about 0.4 eV narrower."]}, "run_times": {"this_property": ["HSE06 single point with band energies (48 atoms, 16 k-points, bands at 2 k-points, spin-polarised): 1.8 min on 16 vCPUs (AMD EPYC).", "r²SCAN+U single point with independent-particle optics (48 atoms, 5×5×5 k-mesh, 295 bands, k·p interpolation between the k-points, spin-polarised): 2.9 min on 16 vCPUs (AMD EPYC).", "r²SCAN+U single point with independent-particle optics (48 atoms, 5×5×5 k-mesh, 1 k-point for the optics, 102 empty bands, spin-polarised): 1.9 min on 16 vCPUs (AMD EPYC).", "Together these used 1.8 vCPU-hours."]}}